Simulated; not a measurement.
{"material": "amorphous Mg₂Y₂O₅ on GaN", "family": "amorphous insulators on GaN and silicon carbide", "design": {"channel": "GaN", "host": "Y", "guest": "Mg", "share": 0.5, "nitrogen": 0}, "what": "one cell of amorphous Mg₂Y₂O₅", "formula": "Mg24Y24O60", "method": "Quenched from the melt with the learned potential PET-MAD, which also gave the vibrations, and relaxed with its cell in r²SCAN (our DFT code). The gap with vibrations is from one snapshot, so its difference from the gap at rest is noisy. A gap is at Γ. It passes over one filled level for every 20 anions, and up to as many empty ones that are spread over fewer than ten atoms. The optical permittivity is from r²SCAN in VASP.", "check_against_measurements": {"summary": "Barriers for holes were compared with 18 photoemission values from three groups, mostly of simple oxides on GaN. A change of insulator within one group's values was 0.63 eV off, against 1.03 eV for predicting no change, but among the metal oxides alone it was hardly better than predicting no change. Barriers for electrons failed the same check (1.6 eV off, no better than no change), and oxynitrides, the interface's own dipole and the other properties are unchecked.", "properties": {"barrier for holes": {"bar": "missed, with an error in a change of 0.63 eV, where 0.5 was allowed and predicting no change gives 1.03", "least_change_taken_as_resolved": "0.65 eV"}}, "failed": {"barrier for electrons": "an error in a change of 1.63 eV, against a bar of 0.50 and 1.60 for predicting no change"}}, "known_limit": "Against 12 measured cases on GaN and SiC, ten of this method's conduction edges were within about 0.8 eV, as often high as low. MgO's was about 3 eV too low, and that of an oxide of Al and Ti 1.5 eV too high. So a change in the barrier for electrons between insulators was no better than predicting none.", "caveats": ["By our own rule, a cell is partly crystallised if its cations' strongest Bragg peak is over half a perfect crystal's. Glassy ones have 0.15 to 0.4 of it, and some lie between.", "The hybrid's gaps of these glasses can miss those of real films by about 2 eV either way. Silica's is 9.9 eV against a measured 8.9 (Afanas'ev and Stesmans, 2000), and MgO's barriers on GaN are 2.3 eV for holes and 0.1 for electrons, against a measured 1.2 and 2.8 (Supardan and colleagues, 2019)."], "quench_ps": 13.8, "partly_crystallised": false, "density_g_cm3": 4.26, "optical_permittivity_zz": 3.489, "gap_ev": {"r2scan": 4.078, "hse06": 5.034, "dielectric_dependent_pbe0": 6.102, "dielectric_dependent_pbe0_with_vibrations": 5.875}, "cations": {"Mg": {"anions_around": 4.5, "median_bond_angstrom": 2.021}, "Y": {"anions_around": 6.542, "median_bond_angstrom": 2.301}}, "largest_force_left_ev_angstrom": 0.018, "structure_from_learned_potential": {"lattice_angstrom": [[11.296, 0.0, 0.0], [0.0, 11.296, 0.0], [0.0, 0.0, 11.296]], "sites_fractional": [["O", 0.3624, 0.3528, 0.6574], ["Mg", 0.244, 0.134, 0.3156], ["O", 0.2144, 0.4724, 0.4213], ["O", 0.7402, 0.1624, 0.9665], ["Mg", 0.0643, 0.4581, 0.0327], ["Mg", 0.7536, 0.7698, 0.7578], ["O", 0.4704, 0.526, 0.4353], ["Y", 0.3542, 0.8628, 0.2323], ["Mg", 0.4626, 0.6067, 0.2796], ["O", 0.8003, 0.2234, 0.5723], ["O", 0.6367, 0.3896, 0.9121], ["Y", 0.7911, 0.3347, 0.0528], ["Mg", 0.8087, 0.0808, 0.1301], ["Y", 0.8162, 0.5671, 0.2438], ["O", 0.8262, 0.632, 0.8329], ["O", 0.4546, 0.0957, 0.5586], ["Mg", 0.3678, 0.9616, 0.63], ["Mg", 0.0957, 0.991, 0.8053], ["O", 0.7869, 0.8654, 0.9051], ["O", 0.1484, 0.2098, 0.1921], ["O", 0.1767, 0.0707, 0.9399], ["O", 0.3909, 0.2857, 0.881], ["O", 0.0276, 0.8176, 0.1326], ["O", 0.2852, 0.7699, 0.0617], ["O", 0.9755, 0.0542, 0.4975], ["Mg", 0.5291, 0.0391, 0.1375], ["Y", 0.2991, 0.227, 0.063], ["Y", 0.9524, 0.4973, 0.7763], ["O", 0.9756, 0.3074, 0.4278], ["O", 0.4915, 0.9874, 0.2998], ["O", 0.5519, 0.5298, 0.702], ["O", 0.1682, 0.529, 0.1534], ["O", 0.326, 0.5666, 0.8985], ["Mg", 0.8678, 0.8485, 0.2039], ["Y", 0.3377, 0.9451, 0.937], ["Y", 0.6434, 0.7898, 0.041], ["Y", 0.0922, 0.0148, 0.1265], ["O", 0.8018, 0.7622, 0.3404], ["O", 0.9784, 0.5445, 0.5915], ["O", 0.5389, 0.9565, 0.9791], ["Y", 0.0861, 0.1805, 0.5916], ["O", 0.074, 0.7853, 0.4563], ["Mg", 0.4838, 0.1242, 0.3966], ["Y", 0.2459, 0.4127, 0.81], ["O", 0.1891, 0.0019, 0.6569], ["O", 0.5788, 0.642, 0.9311], ["O", 0.9307, 0.0124, 0.2613], ["O", 0.9126, 0.3406, 0.894], ["Y", 0.353, 0.3482, 0.4622], ["Mg", 0.6838, 0.5365, 0.8182], ["O", 0.4342, 0.0434, 0.7904], ["Y", 0.9063, 0.687, 0.4871], ["Mg", 0.3297, 0.6374, 0.4842], ["Mg", 0.2031, 0.7052, 0.9026], ["O", 0.7808, 0.435, 0.686], ["O", 0.6786, 0.4592, 0.1553], ["Mg", 0.1357, 0.4875, 0.571], ["Y", 0.9388, 0.7422, 0.9562], ["O", 0.1565, 0.3279, 0.9614], ["Mg", 0.3152, 0.5816, 0.0752], ["O", 0.5121, 0.207, 0.0919], ["O", 0.0722, 0.8208, 0.8295], ["Y", 0.5606, 0.324, 0.2386], ["Y", 0.1252, 0.6902, 0.2576], ["O", 0.7075, 0.944, 0.1725], ["O", 0.9354, 0.4252, 0.1468], ["O", 0.7689, 0.5136, 0.4368], ["Y", 0.0833, 0.3941, 0.2908], ["Mg", 0.8781, 0.4076, 0.5307], ["O", 0.5397, 0.7544, 0.2211], ["O", 0.3879, 0.2351, 0.2966], ["Mg", 0.5835, 0.9475, 0.8017], ["O", 0.7078, 0.0574, 0.7516], ["O", 0.5828, 0.2547, 0.7157], ["O", 0.4408, 0.4871, 0.1527], ["Mg", 0.0494, 0.9454, 0.391], ["Mg", 0.6262, 0.1578, 0.5739], ["Y", 0.8483, 0.1637, 0.383], ["Mg", 0.5624, 0.5028, 0.0307], ["Mg", 0.4997, 0.3891, 0.7818], ["Mg", 0.8325, 0.0318, 0.8909], ["O", 0.0655, 0.5848, 0.9135], ["O", 0.3058, 0.811, 0.8044], ["O", 0.7478, 0.2204, 0.2191], ["Y", 0.1727, 0.7931, 0.6394], ["Mg", 0.4102, 0.1902, 0.6979], ["O", 0.1934, 0.965, 0.2986], ["O", 0.9578, 0.1006, 0.7687], ["Y", 0.4417, 0.6809, 0.7576], ["O", 0.991, 0.5779, 0.3292], ["O", 0.0944, 0.3587, 0.6908], ["O", 0.8462, 0.812, 0.6215], ["O", 0.8089, 0.7063, 0.1039], ["Mg", 0.0339, 0.2042, 0.9199], ["Y", 0.7817, 0.2569, 0.7635], ["O", 0.7051, 0.0304, 0.4649], ["O", 0.2422, 0.602, 0.647], ["O", 0.3374, 0.0324, 0.1126], ["Y", 0.5574, 0.1744, 0.9092], ["O", 0.353, 0.7985, 0.5649], ["O", 0.5885, 0.7998, 0.7266], ["Y", 0.6209, 0.4515, 0.5394], ["Y", 0.8356, 0.9985, 0.615], ["Y", 0.6461, 0.8781, 0.3473], ["O", 0.9459, 0.0796, 0.0199], ["O", 0.3118, 0.6938, 0.3167], ["O", 0.5731, 0.2813, 0.4393], ["O", 0.2179, 0.2095, 0.4663]]}, "structure_after_r2scan": {"lattice_angstrom": [[11.496, 0.065, -0.022], [0.065, 10.906, 0.067], [-0.022, 0.067, 11.432]], "sites_fractional": [["O", 0.3501, 0.3514, 0.6584], ["Mg", 0.2403, 0.1412, 0.3184], ["O", 0.2226, 0.4997, 0.4416], ["O", 0.7233, 0.1441, 0.9888], ["Mg", 0.0682, 0.452, 0.0466], ["Mg", 0.7558, 0.7711, 0.7615], ["O", 0.477, 0.5221, 0.4206], ["Y", 0.3654, 0.8824, 0.2173], ["Mg", 0.4673, 0.6077, 0.2652], ["O", 0.7914, 0.2285, 0.5701], ["O", 0.6424, 0.3789, 0.9028], ["Y", 0.7965, 0.3256, 0.0497], ["Mg", 0.8244, 0.0787, 0.1389], ["Y", 0.8195, 0.5591, 0.2414], ["O", 0.825, 0.6287, 0.84], ["O", 0.4502, 0.0761, 0.5547], ["Mg", 0.3649, 0.943, 0.6473], ["Mg", 0.0898, 0.9789, 0.7934], ["O", 0.7895, 0.8683, 0.9066], ["O", 0.1488, 0.2286, 0.2012], ["O", 0.1566, 0.0502, 0.9279], ["O", 0.3958, 0.3085, 0.8975], ["O", 0.0338, 0.8219, 0.1294], ["O", 0.3016, 0.7849, 0.0616], ["O", 0.9724, 0.0468, 0.5005], ["Mg", 0.588, 0.0538, 0.1323], ["Y", 0.3136, 0.2634, 0.0921], ["Y", 0.9564, 0.5022, 0.7743], ["O", 0.9731, 0.3021, 0.4315], ["O", 0.5106, 0.9992, 0.281], ["O", 0.5477, 0.5358, 0.6965], ["O", 0.1771, 0.527, 0.1595], ["O", 0.3271, 0.5705, 0.899], ["Mg", 0.8775, 0.8433, 0.2039], ["Y", 0.3295, 0.9531, 0.9397], ["Y", 0.6506, 0.7838, 0.0418], ["Y", 0.1003, 0.0324, 0.1201], ["O", 0.8061, 0.7565, 0.3367], ["O", 0.9754, 0.5308, 0.5836], ["O", 0.5374, 0.9578, 0.9894], ["Y", 0.0866, 0.1754, 0.5882], ["O", 0.0749, 0.7827, 0.4516], ["Mg", 0.4811, 0.1197, 0.3951], ["Y", 0.2391, 0.4107, 0.8197], ["O", 0.1862, 0.9987, 0.6477], ["O", 0.5779, 0.6361, 0.9309], ["O", 0.9375, 0.0151, 0.2628], ["O", 0.9038, 0.3382, 0.8855], ["Y", 0.3546, 0.3552, 0.4623], ["Mg", 0.6834, 0.5349, 0.815], ["O", 0.4348, 0.0494, 0.7957], ["Y", 0.9084, 0.6822, 0.4818], ["Mg", 0.3412, 0.6391, 0.4617], ["Mg", 0.1909, 0.6867, 0.8612], ["O", 0.7759, 0.4447, 0.6821], ["O", 0.6792, 0.4564, 0.1458], ["Mg", 0.1346, 0.4779, 0.5847], ["Y", 0.9429, 0.7412, 0.9582], ["O", 0.1573, 0.3221, 0.9683], ["Mg", 0.314, 0.5959, 0.0698], ["O", 0.515, 0.2186, 0.0989], ["O", 0.0597, 0.8059, 0.8064], ["Y", 0.5685, 0.3277, 0.2467], ["Y", 0.1333, 0.6964, 0.2588], ["O", 0.7239, 0.9386, 0.1708], ["O", 0.9367, 0.4135, 0.1524], ["O", 0.7656, 0.5037, 0.4293], ["Y", 0.0839, 0.3939, 0.3037], ["Mg", 0.8721, 0.4, 0.5315], ["O", 0.5528, 0.7524, 0.2164], ["O", 0.3846, 0.2417, 0.2994], ["Mg", 0.5868, 0.9549, 0.8159], ["O", 0.7065, 0.0631, 0.7524], ["O", 0.573, 0.2599, 0.7037], ["O", 0.4366, 0.4815, 0.1447], ["Mg", 0.0523, 0.9492, 0.3861], ["Mg", 0.6239, 0.1476, 0.5734], ["Y", 0.8452, 0.1599, 0.387], ["Mg", 0.5569, 0.4866, 0.0224], ["Mg", 0.4865, 0.3942, 0.7718], ["Mg", 0.8334, 0.0393, 0.898], ["O", 0.0603, 0.5783, 0.9254], ["O", 0.3012, 0.822, 0.7967], ["O", 0.7409, 0.212, 0.2253], ["Y", 0.164, 0.7846, 0.6297], ["Mg", 0.413, 0.1839, 0.6842], ["O", 0.1981, 0.9675, 0.2986], ["O", 0.9519, 0.0933, 0.7665], ["Y", 0.4474, 0.6871, 0.7724], ["O", 0.9938, 0.581, 0.3227], ["O", 0.0913, 0.3409, 0.7028], ["O", 0.8408, 0.8022, 0.6192], ["O", 0.8181, 0.7018, 0.1029], ["Mg", 0.0364, 0.2058, 0.9046], ["Y", 0.7704, 0.2634, 0.7599], ["O", 0.7085, 0.0233, 0.4673], ["O", 0.1811, 0.5923, 0.7055], ["O", 0.3105, 0.0577, 0.1069], ["Y", 0.5484, 0.186, 0.9151], ["O", 0.3484, 0.7683, 0.5773], ["O", 0.5899, 0.8061, 0.7379], ["Y", 0.6231, 0.4468, 0.54], ["Y", 0.8364, 0.9955, 0.6205], ["Y", 0.6536, 0.8739, 0.3416], ["O", 0.945, 0.1087, 0.0248], ["O", 0.3235, 0.7056, 0.304], ["O", 0.5671, 0.2745, 0.4433], ["O", 0.207, 0.2315, 0.4589]]}, "run_times": ["r²SCAN and HSE06 on the channel's crystal in our DFT code (4 atoms): 11 s on 16 vCPUs (Intel Xeon).", "melt, quench and vibrations of the glass with PET-MAD, 6 runs (108 atoms): 1,428 to 1,977 s each on 4 vCPUs (AMD EPYC).", "r²SCAN relaxation of the glass in our DFT code, 6 runs (108 atoms): 84 to 479 s each on 16 vCPUs (AMD EPYC, Intel Xeon).", "levels of the glass in our DFT code, once with HSE06 and twice with dielectric-dependent PBE0, 6 runs (108 atoms): 195 to 563 s each on 16 vCPUs (AMD EPYC, Intel Xeon).", "melt and quench of the insulator on the channel with PET-MAD, 10 runs (294 atoms): 842 to 1,812 s each on 16 vCPUs (AMD EPYC, Intel Xeon).", "r²SCAN relaxation of the stack in our DFT code, 10 runs (384 atoms): 378 to 953 s each on 16 vCPUs (AMD EPYC, Intel Xeon)."]}